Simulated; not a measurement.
{"series": "Guests making the same hops into vacancies of amorphous Ru₃₇Ta₃₇N₂₆, in which only the guest changes", "guest": "P", "host": "amorphous Ru₃₇Ta₃₇N₂₆", "what": "One P atom on a site of Ru or Ta, hopping into a vacancy of that site's element beside it. A real glass needn't diffuse by vacancies, which can close up, above all when it's warm.", "method": "Plane-wave PAW DFT in our DFT code, in neutral cells at the host's own lattice, with a Gaussian smearing of 0.1 eV and no vibrational terms. r²SCAN relaxed the atoms to about 0.025 eV/Å, and ran climbing-image elastic bands to 0.06, at the one k-point (¼, ¼, ¼) and without the program's default test that a top has only one unstable direction. Its energies are single points with a search for lower electronic states, on a shifted 2×2×2 mesh, with a smooth cutoff centred on 510 eV, and are extrapolated to no smearing. PBEsol and RPBE have the same structures, scaled to the host's volume in that functional, with no relaxation or search of their own, so a very low barrier can come out negative. They start from r²SCAN's state, or for a foreign guest from V to Ni afresh, with a moment on it.", "search": "The learned potential PET-MAD-S 1.6 tried 24 random vacancies, each with up to three of its nearest like atoms. 21 stayed open at both ends of a hop with a barrier, and each took its easiest such hop. r²SCAN ran 12 of them for the host's own atom, and these are among those that it confirmed. So they aren't a fair sample of all its sites, and probably favour that atom over a guest. A guest starts from that atom's band. The potential also relaxed three bowed paths for it, and r²SCAN ran the lowest that went another way, if that was about as low. Other neighbours' hops, and the vacancy's way back round the guest, weren't tried.", "definitions": "The substitution energy is that of exchanging a host atom for the guest, with both elements as reservoirs. It and the binding count from any lower state to which the host relaxed once its atom was put back (host_settled_by_eV). A vacancy's formation energy is against its own element too. The binding is positive where the guest makes the vacancy cheaper to form. The barrier is the path's top over its start. The activation over the host's own atom is the guest's barrier, less that atom's on the same hop and less the binding. An element's reference is its crystal, relaxed in each functional: black P, which swells by over 30% in RPBE; hexagonal close-packed Ru; body-centred cubic Ta. A rate is (kT/h) exp(−barrier/kT), with that prefactor assumed, for a guest that is already at the start. It ignores the hop back, and so is no rate of diffusion. Neighbours lie within 0.45 Å of the sum of the two covalent radii. Charges and volumes are Bader's, and are null where the program warned of unstable basins at or beside the guest, and for Be, whose charges proved erratic. Moments are Hirshfeld's, and in a host that is otherwise no magnet a small one on the cell alone may be an artefact. atoms_near lists those within 3.6 Å of the guest, by their x, y and z from it in Å. band is at the one k-point, and gives each image's distance of the guest from its start in Å, and its energy in eV. Of the other bands, an unfinished one was usually stopped as too high, so its top is no saddle, and one to no well ends under 0.05 eV below its top. band's_warnings are the program's own codes. estimated_change_at_a_relaxed_volume_eV comes from the pressures and the bulk modulus, and isn't included in any value.", "lab_check": "This sort of host hasn't been checked. In metallic glasses, changes between guests in the main method's mean activation over the host's own atom missed those in measured activation energies of diffusion by 105% of their size.", "known_errors": "Sites differ, and one guest's barriers in one host scatter by a median 60% of their mean. A missed path leaves a barrier too high. Twice as many bowed paths from another seed moved 48 barriers by a mean of 0.000 eV (0.0% of their mean size). Going from the one k-point to the mesh moved 1309 barriers of voids and vacancies by a mean of 0.05 eV (5% of their mean size), and a 3×3×3 mesh then moved 16 voids' barriers by a mean of 0.02 eV (1% of their mean size). VASP's r²SCAN, on the same structures, differed from 23 barriers by a mean of 0.005 eV (0.5% of their mean size). The test of a top's order left 13 voids' barriers unchanged, 12 of them in metallic glasses. Three more, in trial cells of nitrides, gave no comparison, as the repeat found a lower start. No larger cell was tried.", "the_host": {"cells": "3 periodic cells with no surface, chosen from four or five for a low energy and no strong Bragg peak, though so small a cell can be partly ordered or demixed. Learned potentials quenched them from the melt (NEP89, under 1 GPa, at about 40 and 100 K/ps), with springs to keep hot anions from pairing. The learned PET-MAD-S 1.6 annealed each briefly and kept whichever of 540 or more local disturbances, swaps of unlike atoms among them, lowered it, and r²SCAN relaxed it to about zero stress. Such a glass can still settle further, and a deposited film can be more porous, less pure or crystalline.", "atoms_in_a_cell": {"N": 28, "Ru": 40, "Ta": 40}, "in_r²SCAN_without_spin": {"density_g_cm3": 13.24, "one_cell's_rough_bulk_modulus_GPa": 230, "states_at_the_Fermi_level_per_eV_and_atom": 0.48, "mean_Bader_charges_e": {"N": -1.59, "Ru": -0.57, "Ta": 1.68}}}, "over_the_hops": {"on_Ru_sites": {"substitution_energy_eV": {"count": 2, "mean": {"r²SCAN": -0.84, "PBEsol": -1.09, "RPBE": -0.77}, "r²SCAN's_range": [-1.18, -0.5], "r²SCAN's_standard_error": 0.34, "methods'_agreement_beyond_0.05_eV": {"on_each_member's_sign": {"agree": 2, "disagree": 0}, "on_each_pair's_order": {"agree": 1, "disagree": 0}}}, "binding_to_the_vacancy_eV": {"count": 1, "mean": {"r²SCAN": 0.13, "PBEsol": 0.14, "RPBE": 0.15}, "methods'_agreement_beyond_0.05_eV": {"on_each_member's_sign": {"agree": 1, "disagree": 0}}}, "barrier_eV": {"count": 2, "mean": {"r²SCAN": 1.39, "PBEsol": 1.29, "RPBE": 1.34}, "r²SCAN's_range": [0.59, 2.19], "r²SCAN's_standard_error": 0.8, "methods'_agreement_beyond_0.05_eV": {"on_each_member's_sign": {"agree": 2, "disagree": 0}, "on_each_pair's_order": {"agree": 1, "disagree": 0}}}, "activation_over_the_host's_own_atom_eV": {"count": 1, "mean": {"r²SCAN": -0.03, "PBEsol": -0.06, "RPBE": -0.13}, "methods'_agreement_beyond_0.05_eV": {"on_each_member's_sign": {"agree": 0, "disagree": 0, "too_close_to_tell": 1}}}}, "on_Ta_sites": {"substitution_energy_eV": {"count": 2, "mean": {"PBEsol": 1.62, "RPBE": 1.49}, "r²SCAN's_range": [1.14, 1.97], "r²SCAN's_standard_error": 0.42, "methods'_agreement_beyond_0.05_eV": {"on_each_member's_sign": {"agree": 2, "disagree": 0}, "on_each_pair's_order": {"agree": 1, "disagree": 0}}}, "binding_to_the_vacancy_eV": {"count": 1, "mean": {"r²SCAN": 0.05, "PBEsol": 0.27, "RPBE": -0.04}, "methods'_agreement_beyond_0.05_eV": {"on_each_member's_sign": {"agree": 0, "disagree": 0, "too_close_to_tell": 1}}}, "barrier_eV": {"count": 1, "mean": {"r²SCAN": 1.57, "PBEsol": 1.44, "RPBE": 1.43}, "methods'_agreement_beyond_0.05_eV": {"on_each_member's_sign": {"agree": 1, "disagree": 0}}}, "activation_over_the_host's_own_atom_eV": null}}, "hops": [{"hop": 1, "cell": 1, "between_sites_of": "Ru", "no_binding": "Beside the vacancy the guest led to an arrangement that is lower for the host's own atom too, and that gain would count as binding.", "barrier_eV": {"r²SCAN": 0.59, "PBEsol": 0.45, "RPBE": 0.67}, "end_over_start_eV": {"r²SCAN": -0.04, "PBEsol": -0.22, "RPBE": 0.12}, "substitution_energy_eV": {"r²SCAN": -1.18, "PBEsol": -1.49, "RPBE": -1.11}, "barrier_of_the_host's_own_atom_eV": {"r²SCAN": 0.83, "PBEsol": 0.74, "RPBE": 0.73}, "vacancy's_formation_energy_with_no_guest_eV": {"PBEsol": 1.61, "RPBE": 1.44}, "log10_of_the_hop's_rate_per_s": {"100 °C": {"r²SCAN": 5.0, "PBEsol": 6.8, "RPBE": 3.8, "spread": 3.0}, "400 °C": {"r²SCAN": 8.8, "PBEsol": 9.8, "RPBE": 8.1, "spread": 1.7}}, "in_r²SCAN": {"with_no_vacancy": {"distance_from_the_site_Å": 0.3, "neighbours": {"Ru": {"count": 5, "shortest_Å": 2.32, "mean_Å": 2.48}, "Ta": {"count": 4, "shortest_Å": 2.68, "mean_Å": 2.73}}, "charge_e": -0.7, "volume_Å³": 14.3, "moment_μB": 0.0}, "at_the_start": {"neighbours": {"Ru": {"count": 3, "shortest_Å": 2.27, "mean_Å": 2.32}, "Ta": {"count": 4, "shortest_Å": 2.45, "mean_Å": 2.62}}, "charge_e": -0.84, "volume_Å³": 15.3, "moment_μB": 0.0, "atoms_near": "Ru 0.44 -0.53 2.16; Ru -1.46 1.41 -1.18; Ru -0.18 -2.35 0.09; Ta 0.90 0.22 -2.27; Ta -2.24 -0.35 1.18; Ta 2.13 1.50 0.25; Ta -1.78 -1.13 -1.96; Ru -1.27 1.48 2.74; Ru 0.83 2.75 -1.96; Ta -0.50 3.43 0.54; Ru 1.33 2.13 2.51"}, "at_the_top": {"neighbours": {"Ru": {"count": 3, "shortest_Å": 2.26, "mean_Å": 2.49}, "Ta": {"count": 5, "shortest_Å": 2.41, "mean_Å": 2.72}}, "charge_e": -0.85, "volume_Å³": 16.0, "moment_μB": 0.0, "atoms_near": "Ru 0.09 -0.01 2.26; Ru -0.88 -2.02 0.53; Ta 0.38 0.98 -2.17; Ta 1.70 2.05 0.52; Ta -2.15 -0.50 -1.68; Ta 0.96 -1.87 -1.90; Ta -2.57 0.03 1.35; Ru -1.90 2.03 -0.96; Ru 2.76 -0.08 -1.26; N -1.92 -2.59 -1.17; Ta 2.75 -2.12 0.59"}, "moving_most_across_the_top": "the guest", "at_the_end": {"neighbours": {"Ru": {"count": 4, "shortest_Å": 2.31, "mean_Å": 2.5}, "Ta": {"count": 5, "shortest_Å": 2.52, "mean_Å": 2.76}}, "charge_e": -0.88, "volume_Å³": 15.6, "moment_μB": 0.0}, "jump_Å": 1.91, "neighbours_left_behind": 3, "other_atoms_that_moved_over_1_Å": ["Ta 1.0"], "band": [[0.0, 0.0], [0.1, 0.31], [0.1, 0.52], [0.3, 0.47], [0.8, 0.61], [1.2, 0.45], [1.4, 0.36], [1.7, 0.19], [1.9, 0.04]], "moved_with_spin": false, "rise_in_the_cell's_pressure_from_start_to_top_GPa": -0.76, "estimated_change_at_a_relaxed_volume_eV": {"barrier": -0.05}}}, {"hop": 2, "cell": 1, "between_sites_of": "Ta", "left_the_site": "With no vacancy beside it, the guest slid 1.0 Å off the site.", "no_binding": "The guest's places with and without the vacancy are 1.3 Å apart, so the difference between two sites might count as binding.", "doubts": ["Some of these results are doubtful; see the notes after them."], "barrier_eV": {"r²SCAN": 1.57, "PBEsol": 1.44, "RPBE": 1.43}, "end_over_start_eV": {"r²SCAN": 0.38, "PBEsol": 0.08, "RPBE": 0.17}, "substitution_energy_eV": {"r²SCAN": 1.14, "PBEsol": 1.37, "RPBE": 1.19}, "barrier_of_the_host's_own_atom_eV": {"r²SCAN": 1.47, "PBEsol": 1.43, "RPBE": 1.57}, "vacancy's_formation_energy_with_no_guest_eV": {"r²SCAN": 2.0, "PBEsol": 2.26, "RPBE": 1.8}, "log10_of_the_hop's_rate_per_s": {"100 °C": {"r²SCAN": -8.4, "PBEsol": -6.6, "RPBE": -6.4, "spread": 2.0}, "400 °C": {"r²SCAN": 1.4, "PBEsol": 2.3, "RPBE": 2.5, "spread": 1.1}}, "in_r²SCAN": {"with_no_vacancy": {"distance_from_the_site_Å": 1.0, "neighbours": {"Ru": {"count": 4, "shortest_Å": 2.31, "mean_Å": 2.45}, "Ta": {"count": 3, "shortest_Å": 2.41, "mean_Å": 2.73}}, "charge_e": -0.63, "volume_Å³": 15.6, "moment_μB": 0.0}, "at_the_start": {"neighbours": {"N": {"count": 1, "shortest_Å": 1.76, "mean_Å": 1.76}, "Ru": {"count": 4, "shortest_Å": 2.29, "mean_Å": 2.34}, "Ta": {"count": 3, "shortest_Å": 2.7, "mean_Å": 2.88}}, "charge_e": 0.51, "volume_Å³": 11.0, "moment_μB": 0.0}, "at_the_top": {"neighbours": {"N": {"count": 1, "shortest_Å": 1.66, "mean_Å": 1.66}, "Ru": {"count": 3, "shortest_Å": 2.19, "mean_Å": 2.36}, "Ta": {"count": 1, "shortest_Å": 2.63, "mean_Å": 2.63}}, "charge_e": 0.75, "volume_Å³": 12.7, "moment_μB": 0.0, "atoms_near": "N -1.08 -0.99 0.79; Ru -0.32 2.10 -0.53; Ru 1.97 -0.91 -0.35; Ta 0.30 -2.53 0.62; N -1.66 1.80 1.08; Ru 1.13 0.68 -2.35; Ru 0.20 -1.93 -2.51; Ru 2.40 2.03 -0.46; Ru 0.03 2.34 2.16; Ta 2.51 1.05 1.85; Ta -2.83 -1.96 0.46; N -3.30 -0.58 -1.10"}, "moving_most_across_the_top": "the guest", "at_the_end": {"neighbours": {"N": {"count": 1, "shortest_Å": 1.71, "mean_Å": 1.71}, "Ru": {"count": 4, "shortest_Å": 2.22, "mean_Å": 2.37}, "Ta": {"count": 2, "shortest_Å": 2.59, "mean_Å": 2.85}}, "charge_e": 0.54, "volume_Å³": 12.1, "moment_μB": 0.0}, "jump_Å": 2.4, "neighbours_left_behind": 4, "other_atoms_that_moved_over_1_Å": ["Ta 1.3", "N 1.1"], "band": [[0.0, 0.0], [0.1, 0.24], [0.3, 0.38], [0.4, 0.42], [0.5, 0.53], [0.5, 0.5], [0.9, 0.87], [1.5, 1.53], [2.1, 0.82], [2.3, 0.44], [2.4, 0.36]], "other_bands'_tops_eV": ["1.65"], "moved_with_spin": false, "rise_in_the_cell's_pressure_from_start_to_top_GPa": 0.71, "estimated_change_at_a_relaxed_volume_eV": {"barrier": 0.04}}, "notes_on_the_results": {"doubts": ["At the start, a host atom lies over 1 Å from its place in the hop of the host's own atom."]}}, {"hop": 3, "cell": 2, "between_sites_of": "Ta", "no_barrier": "From both sites the guest relaxed to within 1 Å of one place, so it makes no hop between them.", "substitution_energy_eV": {"r²SCAN": 1.97, "PBEsol": 1.88, "RPBE": 1.79}, "binding_to_the_vacancy_eV": {"r²SCAN": 0.05, "PBEsol": 0.27, "RPBE": -0.04}, "barrier_of_the_host's_own_atom_eV": {"r²SCAN": 1.54, "PBEsol": 1.68, "RPBE": 1.43}, "vacancy's_formation_energy_with_no_guest_eV": {"r²SCAN": 2.91, "PBEsol": 3.19, "RPBE": 2.65}, "in_r²SCAN": {"with_no_vacancy": {"distance_from_the_site_Å": 0.6, "neighbours": {"N": {"count": 1, "shortest_Å": 1.74, "mean_Å": 1.74}, "Ru": {"count": 2, "shortest_Å": 2.3, "mean_Å": 2.3}, "Ta": {"count": 4, "shortest_Å": 2.79, "mean_Å": 2.95}}, "charge_e": 0.45, "volume_Å³": 15.1, "moment_μB": 0.0}, "at_the_start": {"neighbours": {"N": {"count": 2, "shortest_Å": 1.66, "mean_Å": 1.72}, "Ru": {"count": 3, "shortest_Å": 2.21, "mean_Å": 2.48}, "Ta": {"count": 2, "shortest_Å": 2.86, "mean_Å": 2.95}}, "charge_e": 1.45, "volume_Å³": 11.2, "moment_μB": 0.0, "atoms_near": "N -0.56 -1.52 0.39; N 1.57 0.17 0.84; Ru 0.18 0.70 -2.10; Ru -2.05 1.03 -0.67; Ru -1.86 -1.32 -1.69; Ta 2.44 1.21 -0.89; Ta -2.53 -1.32 1.02; N 0.55 2.64 1.51; Ta 0.12 -3.18 1.28; Ta 3.09 -1.35 0.88; N 1.88 -3.00 0.23; Ru 2.39 -0.67 -2.57"}}}, {"hop": 4, "cell": 3, "between_sites_of": "Ru", "barrier_eV": {"r²SCAN": 2.19, "PBEsol": 2.13, "RPBE": 2.0}, "end_over_start_eV": {"r²SCAN": 2.02, "PBEsol": 2.01, "RPBE": 1.92}, "substitution_energy_eV": {"r²SCAN": -0.5, "PBEsol": -0.7, "RPBE": -0.43}, "binding_to_the_vacancy_eV": {"r²SCAN": 0.13, "PBEsol": 0.14, "RPBE": 0.15}, "activation_over_the_host's_own_atom_eV": {"r²SCAN": -0.03, "PBEsol": -0.06, "RPBE": -0.13}, "barrier_of_the_host's_own_atom_eV": {"r²SCAN": 2.09, "PBEsol": 2.05, "RPBE": 1.98}, "vacancy's_formation_energy_with_no_guest_eV": {"r²SCAN": 0.49, "PBEsol": 0.74, "RPBE": 0.46}, "log10_of_the_hop's_rate_per_s": {"100 °C": {"r²SCAN": -16.7, "PBEsol": -15.8, "RPBE": -14.1, "spread": 2.6}, "400 °C": {"r²SCAN": -3.2, "PBEsol": -2.8, "RPBE": -1.8, "spread": 1.4}}, "in_r²SCAN": {"with_no_vacancy": {"distance_from_the_site_Å": 0.3, "neighbours": {"Ru": {"count": 3, "shortest_Å": 2.48, "mean_Å": 2.58}, "Ta": {"count": 5, "shortest_Å": 2.51, "mean_Å": 2.76}}, "charge_e": -0.94, "volume_Å³": 17.3, "moment_μB": 0.0}, "at_the_start": {"neighbours": {"Ru": {"count": 3, "shortest_Å": 2.47, "mean_Å": 2.6}, "Ta": {"count": 5, "shortest_Å": 2.5, "mean_Å": 2.76}}, "charge_e": -0.96, "volume_Å³": 18.4, "moment_μB": 0.0, "atoms_near": "Ru -1.02 2.16 0.63; Ta -1.65 -0.03 1.87; Ru -0.55 -1.54 -1.99; Ta -0.80 1.39 -2.11; Ta 1.50 2.16 -0.47; Ru -2.66 0.19 -0.69; Ta 0.99 -1.04 2.39; N 0.85 -2.60 -0.80; N 1.34 1.15 -2.40; Ru 0.88 1.53 2.45; Ta -1.01 -3.00 0.16; N 0.17 -2.97 1.90"}, "at_the_top": {"neighbours": {"N": {"count": 1, "shortest_Å": 2.2, "mean_Å": 2.2}, "Ru": {"count": 1, "shortest_Å": 2.3, "mean_Å": 2.3}, "Ta": {"count": 5, "shortest_Å": 2.47, "mean_Å": 2.75}}, "charge_e": -0.58, "volume_Å³": 17.7, "moment_μB": 0.0, "atoms_near": "N 1.24 -1.40 -1.16; Ru 1.42 1.80 0.16; Ta 0.17 0.95 -2.27; Ta 0.74 0.27 2.47; N 0.09 -1.79 1.99; Ta -0.66 -1.94 -1.84; Ta -1.46 2.38 -0.15; N -1.80 1.29 -2.06; Ta 3.07 -0.33 -0.58; N 0.42 2.84 -1.37; N -2.10 -2.40 -0.51; Ta -1.78 -1.13 2.81; N -0.46 -0.63 -3.46; Ru -1.98 1.47 2.61"}, "moving_most_across_the_top": "the guest", "at_the_end": {"neighbours": {"N": {"count": 1, "shortest_Å": 1.78, "mean_Å": 1.78}, "Ru": {"count": 1, "shortest_Å": 2.3, "mean_Å": 2.3}, "Ta": {"count": 7, "shortest_Å": 2.56, "mean_Å": 2.77}}, "charge_e": -0.2, "volume_Å³": 15.5, "moment_μB": 0.0}, "jump_Å": 3.59, "neighbours_left_behind": 8, "other_atoms_that_moved_over_1_Å": [], "band": [[0.0, 0.0], [0.7, 0.18], [1.5, 0.99], [2.3, 1.27], [2.4, 1.48], [2.9, 2.11], [3.2, 2.01], [3.2, 2.09], [3.6, 1.93]], "band's_warnings": ["neb_end_point"], "moved_with_spin": false, "rise_in_the_cell's_pressure_from_start_to_top_GPa": 0.65, "estimated_change_at_a_relaxed_volume_eV": {"barrier": 0.01}}}], "run_times": ["r²SCAN relaxations and elastic bands in our DFT code, for a hop into a vacancy, 4 runs (107 atoms): 36 to 71 s each on one H200.", "searches for lower electronic states, and single points in r²SCAN, PBEsol and RPBE, in our DFT code, 6 runs (107 to 108 atoms): 45 to 153 s each on one H200.", "a search for paths on the learned potential PET-MAD-S 1.6, 4 runs (107 atoms): 668 to 996 s each on 4 vCPUs (AMD EPYC).", "r²SCAN relaxations and elastic bands in our DFT code, for a hop into a vacancy, 4 runs (107 atoms): 28 to 179 s each on one H100.", "searches for lower electronic states, and single points in r²SCAN, PBEsol and RPBE, in our DFT code, 9 runs (107 to 108 atoms): 46 to 141 s each on one H100.", "r²SCAN relaxations in our DFT code, of a guest on the host's site, 4 runs (108 atoms): 242 to 890 s each on 8 vCPUs (AMD EPYC, Intel Xeon).", "r²SCAN relaxation of an element's crystal in our DFT code, 3 runs (1 to 4 atoms): 11 to 27 s each on 8 vCPUs (AMD EPYC).", "PBEsol relaxation of an element's crystal in our DFT code, 3 runs (1 to 4 atoms): 8 to 21 s each on 8 vCPUs (AMD EPYC).", "RPBE relaxation of an element's crystal in our DFT code, 3 runs (1 to 4 atoms): 8 to 36 s each on 8 vCPUs (AMD EPYC)."]}